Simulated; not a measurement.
{"formula": "Gd2NpN4", "space_group": "Pbam", "property": "relaxed structure and formation energy", "method": {"name": "r²SCAN", "program": "dft", "known_error": "On compounds of Pa to Cm in our tests, with or without rVV10, it missed over 50 measured formation enthalpies by 0.07 to 0.08 eV per atom and 147 volumes by 2.2% on average."}, "notes": ["A learned potential took the relaxation's first steps, and DFT finished it. No distortion of lower symmetry was looked for, except any that an order of spins or orbitals brings, so the crystal may be unstable against one.", "The values with spin–orbit coupling rest on a further run, with no atom moved and the spins started along c. All the others leave it out. With Pa to Cm we haven't tested the coupling's effect on the formation energy against measurement, and it can differ much between functionals and between programs.", "The hull is built from a list of measured and predicted phases of these elements, in the same method. Most of those were relaxed by a learned potential and then loosely by DFT, which in a few left the potential's cell as it was.", "In our tests the cohesive energies of Th to Cm missed by up to 1 eV per atom.", "A label such as N1 counts that element's sites, in the structure's order.", "Our list of phases has no other structure of this formula, so none was compared.", "A partly filled 5f shell has several states in r²SCAN, and a calculation can end in one that is up to 0.1 eV per atom above the lowest, with another gap and another ranking of the magnetic orders.", "The moments on neptunium are the spins alone, without the orbital moment, which opposes the spin and is usually as large or larger. The real moments on neptunium, and their order, may be quite different, or they may vanish.", "Neptunium has no stable isotope, so this crystal is radioactive.", "With spin–orbit coupling a gap in r²SCAN is usually too narrow, so it needn't be nearer the real one than the gap without.", "r²SCAN can choose the wrong magnetic order, or give one to a crystal that really has none."], "caution": "Some of these results are doubtful; see the notes after them.", "structure": {"cell": {"a": 5.86, "b": 9.719, "c": 3.54}, "sites": [["Gd", "4g", 0.0676, 0.3222, 0], ["Np", "2b", 0, 0, 0.5], ["N", "4g", 0.2285, 0.0467, 0], ["N", "4h", 0.1384, 0.809, 0.5]], "relaxed_in": "r²SCAN", "before_relaxation": {"source": "a guess, made by putting other elements into another crystal's structure, and relaxing or resizing it with learned potentials", "space_group": "Pbam", "cell": {"a": 5.875, "b": 9.718, "c": 3.525}, "sites": [["Gd", "4g", 0.0706, 0.3221, 0], ["Np", "2b", 0, 0, 0.5], ["N", "4g", 0.2286, 0.0467, 0], ["N", "4h", 0.1354, 0.8082, 0.5]]}}, "values": {"formation_energy_eV_per_atom": -1.661, "energy_above_hull_meV_per_atom": 0, "cohesive_energy_eV_per_atom": 6.17, "band_gap_eV": 1.04, "gap_is_direct": false, "least_direct_gap_eV": 1.18, "density_g_per_cm3": 10.01, "volume_Å3_per_atom": 14.4, "magnetic_order": "antiferromagnetic", "kind_of_order_is_decided_in_this_method": true, "net_moment_μB_per_formula_unit": 0.0, "formation_energy_with_spin_orbit_eV_per_atom": -1.694, "band_gap_with_spin_orbit_eV": 0.79, "dimensions_of_bonding": 3, "is_polar": false, "nearest_neighbours_Å": {"Np–N": 2.03, "Gd–N": 2.36}, "neighbours": {"Gd": "7 N (6 at 2.36 to 2.49 and 1 at 2.84 Å), 5 Gd (2 at 3.25, 2 at 3.54 and 1 at 3.55 Å) and 4 Np (2 at 3.54 and 2 at 3.62 Å)", "Np": "6 N (2 at 2.03 and 4 at 2.27 Å), 2 Np at 3.54 Å and 8 Gd (4 at 3.54 and 4 at 3.62 Å) [NpN₆ octahedron, uneven bonds, angles 77 to 103°]", "N1": "2 Np at 2.27 Å and 3 Gd (1 at 2.36, 1 at 2.49 and 1 at 2.84 Å)", "N2": "1 Np at 2.03 Å and 4 Gd (2 at 2.47 and 2 at 2.49 Å)"}, "lowest_mixture_of_other_formulas": [{"formula": "GdN", "space_group": "Fm-3m", "share_of_atoms": 0.571, "formation_energy_eV_per_atom": -1.779, "structure_is_from": "the Materials Project"}, {"formula": "Np16N25", "space_group": "R3", "share_of_atoms": 0.366, "formation_energy_eV_per_atom": -1.52, "structure_is_by_analogy": true}, {"formula": "N2", "space_group": "Pa-3", "share_of_atoms": 0.062, "formation_energy_eV_per_atom": -0.016, "structure_is_from": "the Materials Project"}], "energy_above_that_mixture_meV_per_atom": -87}, "notes_on_the_results": {"notes": ["Through its 7 N, Gd shares faces with 2 Gd, edges with 3 Gd and 4 Np, and corners with 6 Gd and 2 Np. Through its 6 N, Np shares edges with 8 Gd and 2 Np, and corners with 4 Gd.", "The formation energy is relative to ferromagnetic hcp Gd, α-Np and N₂ molecules.", "The relaxed crystal is itself among the listed phases, one built by analogy with a form of Y₂NpN₄.", "Its gap is called direct or indirect in the zone of the magnetic cell, which is twice as large as the crystal's primitive cell and folds its bands. r²SCAN puts the filled 5f levels of neptunium too high and the empty ones too low, so the real gap may be much wider than r²SCAN's.", "Its band edges weren't searched for again with spin–orbit coupling, so its gap with that may be too wide."]}, "run_times": {"relaxation_and_ground_state": ["The learned potential PET-OMat, first guess at the structure, which DFT may not use (14 atoms): 10 s on 4 vCPUs (AMD EPYC).", "r²SCAN single point, 7 runs (14 atoms, spin-polarised): from 67 s (48 k-points) to 3.3 min (120 k-points, light settings) on 4 vCPUs (Intel Xeon), summing to 15 min.", "r²SCAN single point, 54 runs (spin-polarised): from 15 s (14 atoms, 120 k-points, light settings) to 2.5 min (28 atoms, 60 k-points, light settings) on 16 vCPUs, summing to 62 min.", "r²SCAN relaxation (14 atoms, 120 k-points, spin-polarised, 7 steps): 63 s on 16 vCPUs (AMD EPYC).", "r²SCAN single point with band energies, 3 runs (28 atoms, spin-polarised): from 59 s (18 k-points, bands at 13 k-points) to 2.7 min (90 k-points, bands at 77 k-points) on 16 vCPUs (Intel Xeon), summing to 6.4 min.", "r²SCAN+SOC single point with band energies (28 atoms, 18 k-points, bands at 13 k-points): 8.7 min on 16 vCPUs (Intel Xeon).", "Together these used 22 vCPU-hours."]}}